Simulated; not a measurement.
{"formula": "C14H13BClF2N3O", "space_group": "P-1", "property": "electric field gradients and quadrupole couplings", "method": {"name": "r²SCAN+rVV10", "program": "dft", "known_error": "In our tests on 74 crystals, 83 quadrupole couplings of various elements lay typically 10% from the measured ones, and within 25% four times in five, though small ones can be far off."}, "notes": ["The gradients are for atoms at rest. Vzz is the tensor's principal value of largest size. A coupling is the size of eQVzz/h, for the isotope's tabulated quadrupole moment Q (Stone, IAEA, INDC(NDS)-0833, 2021). A site's number counts its element's sites in the structure's order.", "Our tests had no ²H, and no ¹⁴N in a molecule. Where water or a CH₃, NH₃ or NH₄ group turns, a measured coupling is an average, and can be far smaller."], "caution": "Some of these results are doubtful; see the notes after them.", "values": {"sites": {"C1": {"Vzz_1e21_V_per_m2": -3.28, "asymmetry": 0.76}, "C2": {"Vzz_1e21_V_per_m2": -0.74, "asymmetry": 0.53}, "C3": {"Vzz_1e21_V_per_m2": -2.67, "asymmetry": 0.91}, "C4": {"Vzz_1e21_V_per_m2": 1.42, "asymmetry": 0.67}, "C5": {"Vzz_1e21_V_per_m2": 3.32, "asymmetry": 0.13}, "C6": {"Vzz_1e21_V_per_m2": 1.8, "asymmetry": 0.51}, "C7": {"Vzz_1e21_V_per_m2": -3.87, "asymmetry": 0.49}, "C8": {"Vzz_1e21_V_per_m2": 3.12, "asymmetry": 0.29}, "C9": {"Vzz_1e21_V_per_m2": 3.24, "asymmetry": 0.99}, "C10": {"Vzz_1e21_V_per_m2": -3.08, "asymmetry": 0.21}, "C11": {"Vzz_1e21_V_per_m2": 2.08, "asymmetry": 0.36}, "C12": {"Vzz_1e21_V_per_m2": 3.12, "asymmetry": 0.17}, "C13": {"Vzz_1e21_V_per_m2": 1.84, "asymmetry": 0.49}, "C14": {"Vzz_1e21_V_per_m2": 3.26, "asymmetry": 0.13}, "H1": {"Vzz_1e21_V_per_m2": 2.71, "asymmetry": 0.09, "isotope": "2H", "quadrupole_coupling_size_MHz": 0.187, "highest_NQR_line_MHz": 0.145}, "H2": {"Vzz_1e21_V_per_m2": 2.7, "asymmetry": 0.06, "isotope": "2H", "quadrupole_coupling_size_MHz": 0.186, "highest_NQR_line_MHz": 0.143}, "H3": {"Vzz_1e21_V_per_m2": 2.89, "asymmetry": 0.12, "isotope": "2H", "quadrupole_coupling_size_MHz": 0.2, "highest_NQR_line_MHz": 0.156}, "H4": {"Vzz_1e21_V_per_m2": 2.85, "asymmetry": 0.07, "isotope": "2H", "quadrupole_coupling_size_MHz": 0.197, "highest_NQR_line_MHz": 0.151}, "H5": {"Vzz_1e21_V_per_m2": 2.76, "asymmetry": 0.08, "isotope": "2H", "quadrupole_coupling_size_MHz": 0.191, "highest_NQR_line_MHz": 0.147}, "H6": {"Vzz_1e21_V_per_m2": 2.7, "asymmetry": 0.07, "isotope": "2H", "quadrupole_coupling_size_MHz": 0.187, "highest_NQR_line_MHz": 0.143}, "H7": {"Vzz_1e21_V_per_m2": 2.91, "asymmetry": 0.09, "isotope": "2H", "quadrupole_coupling_size_MHz": 0.201, "highest_NQR_line_MHz": 0.155}, "H8": {"Vzz_1e21_V_per_m2": 2.66, "asymmetry": 0.08, "isotope": "2H", "quadrupole_coupling_size_MHz": 0.184, "highest_NQR_line_MHz": 0.141}, "H9": {"Vzz_1e21_V_per_m2": 2.73, "asymmetry": 0.05, "isotope": "2H", "quadrupole_coupling_size_MHz": 0.189, "highest_NQR_line_MHz": 0.144}, "H10": {"Vzz_1e21_V_per_m2": 2.84, "asymmetry": 0.07, "isotope": "2H", "quadrupole_coupling_size_MHz": 0.197, "highest_NQR_line_MHz": 0.151}, "H11": {"Vzz_1e21_V_per_m2": 2.74, "asymmetry": 0.05, "isotope": "2H", "quadrupole_coupling_size_MHz": 0.189, "highest_NQR_line_MHz": 0.144}, "H12": {"Vzz_1e21_V_per_m2": 2.94, "asymmetry": 0.09, "isotope": "2H", "quadrupole_coupling_size_MHz": 0.203, "highest_NQR_line_MHz": 0.157}, "H13": {"Vzz_1e21_V_per_m2": 2.9, "asymmetry": 0.04, "isotope": "2H", "quadrupole_coupling_size_MHz": 0.2, "highest_NQR_line_MHz": 0.152}, "B": {"Vzz_1e21_V_per_m2": -0.23, "asymmetry": 0.29, "isotope": "11B", "quadrupole_coupling_size_MHz": 0.224, "highest_NQR_line_MHz": 0.114}, "O": {"Vzz_1e21_V_per_m2": 14.0, "asymmetry": 0.33, "isotope": "17O", "quadrupole_coupling_size_MHz": 8.66, "highest_NQR_line_MHz": 2.54}, "N1": {"Vzz_1e21_V_per_m2": -8.18, "asymmetry": 0.13, "isotope": "14N", "quadrupole_coupling_size_MHz": 4.04, "highest_NQR_line_MHz": 3.16}, "N2": {"Vzz_1e21_V_per_m2": -9.54, "asymmetry": 0.04, "isotope": "14N", "quadrupole_coupling_size_MHz": 4.72, "highest_NQR_line_MHz": 3.59}, "N3": {"Vzz_1e21_V_per_m2": 3.66, "asymmetry": 0.31, "isotope": "14N", "quadrupole_coupling_size_MHz": 1.81, "highest_NQR_line_MHz": 1.5}, "Cl": {"Vzz_1e21_V_per_m2": 34.5, "asymmetry": 0.15, "Vzz_axis": "towards a neighbouring C", "isotope": "35Cl", "quadrupole_coupling_size_MHz": 68.1, "highest_NQR_line_MHz": 34.2}, "F1": {"Vzz_1e21_V_per_m2": 14.2, "asymmetry": 0.01}, "F2": {"Vzz_1e21_V_per_m2": 14.9, "asymmetry": 0.08}}}, "structure": {"cell": {"a": 6.427, "b": 9.71, "c": 10.654, "alpha": 86.55, "beta": 80.08, "gamma": 88.62}, "sites": [["C", "2i", 0.0588, 0.2441, 0.4687], ["C", "2i", 0.0742, 0.342, 0.5574], ["C", "2i", 0.0797, 0.3339, 0.0657], ["C", "2i", 0.0839, 0.5319, 0.2511], ["C", "2i", 0.1016, 0.5388, 0.757], ["C", "2i", 0.1047, 0.6354, 0.8458], ["C", "2i", 0.0916, 0.6315, 0.3451], ["C", "2i", 0.1143, 0.8319, 0.0302], ["C", "2i", 0.147, 0.9147, 0.6132], ["C", "2i", 0.1922, 0.1085, 0.2938], ["C", "2i", 0.2289, 0.2054, 0.3748], ["C", "2i", 0.2615, 0.2203, 0.879], ["C", "2i", 0.2674, 0.4028, 0.0759], ["C", "2i", 0.2681, 0.498, 0.1661], ["H", "2i", 0.0832, 0.8995, 0.1089], ["H", "2i", 0.1658, 0.894, 0.9415], ["H", "2i", 0.2218, 0.3953, 0.5482], ["H", "2i", 0.2465, 0.5187, 0.6919], ["H", "2i", 0.2245, 0.1461, 0.8139], ["H", "2i", 0.2429, 0.7606, 0.0469], ["H", "2i", 0.2513, 0.6868, 0.8488], ["H", "2i", 0.3005, 0.9618, 0.6054], ["H", "2i", 0.3082, 0.3162, 0.8232], ["H", "2i", 0.3805, 0.2531, 0.3687], ["H", "2i", 0.3962, 0.181, 0.9211], ["H", "2i", 0.4134, 0.379, 0.0135], ["H", "2i", 0.4144, 0.547, 0.1741], ["B", "2i", 0.3329, 0.7581, 0.4438], ["O", "2i", 0.2713, 0.6999, 0.3332], ["N", "2i", 0.0073, 0.0447, 0.2984], ["N", "2i", 0.077, 0.2416, 0.9758], ["N", "2i", 0.1315, 0.8186, 0.5301], ["Cl", "2i", 0.3959, 0.0625, 0.1748], ["F", "2i", 0.4151, 0.6529, 0.5175], ["F", "2i", 0.4787, 0.8609, 0.4067]], "relaxed_in": "r²SCAN+rVV10", "starting_structure": "a measured one from the Crystallography Open Database"}, "ground_state": {"method": "r²SCAN+rVV10", "program": "dft", "energy_above_hull_meV_per_atom": 240, "magnetic_order": "none"}, "notes_on_the_results": {"notes": ["By Löwdin's projections, Cl's p orbital along the axis of Vzz holds 1.27 electrons, and the two across it 1.92 each on average. These counts move charge from anions to cations, so they compare only between sites with like neighbours, and to about 0.03 electron. In our tests such counts followed large changes of a gradient, but not always those of about 10%.", "Where the asymmetry is near 1, Vzz's sign and axis say little.", "The remaining notes are on the crystal's structure and ground state.", "Its volume ends 9% smaller than in the measured structure from which it began. The calculation leaves out thermal and zero-point expansion.", "In our tests on crystals of molecules, so narrow a gap in r²SCAN+rVV10 was typically 25 to 40% narrower than HSE06's, which may itself be too narrow."]}, "run_times": {"this_property": ["r²SCAN+rVV10 single point with electric field gradients (70 atoms, 60 k-points): 16 s on 16 vCPUs (AMD EPYC).", "r²SCAN+rVV10 single point (70 atoms, 60 k-points): 64 s on 16 vCPUs (Intel Xeon).", "Together these used 21 vCPU-minutes."]}}